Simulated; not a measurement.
{"formula": "CaPd2Sn", "space_group": "R-3m", "property": "Mössbauer parameters", "of": {"nucleus": "119Sn"}, "method": {"name": "r²SCAN", "program": "dft", "known_error": "In our tests its isomer shifts missed 27 measured ones by 0.12 mm/s on average, and its splittings were typically a quarter off, and too large for tin(II)."}, "notes": ["The parameters are for atoms at rest. Velocities are for the γ ray of 23.87 keV. The splitting has the sign of eQVzz, for the excited level's tabulated quadrupole moment Q of −132 mb (Stone, IAEA, INDC(NDS)-0833, 2021).", "The isomer shift is against CaSnO₃ or SnO₂, from the density at the nucleus by a straight line that is fitted to the measured shifts of 27 sites. How well it ranks similar crystals hasn't been tested.", "Spin–orbit coupling is left out, which can move the gradients at and beside Sn. In our tests it moved some heavy elements' by next to nothing, and Bi's in Bi₂Se₃ by over half."], "caution": "The crystal's structure or ground state is in some doubt; see the notes after the results.", "values": {"sites": {"Sn": {"isomer_shift_mm_per_s": 1.65, "quadrupole_splitting_mm_per_s": -1.77, "Vzz_1e21_V_per_m2": 21.3, "asymmetry": 0, "Vzz_axis": "along c"}}}, "structure": {"cell": {"a": 4.597, "c": 13.972}, "sites": [["Ca", "3a", 0, 0, 0], ["Pd", "6c", 0, 0, 0.2068], ["Sn", "3b", 0, 0, 0.5]], "relaxed_in": "r²SCAN", "starting_structure": "a calculated one from the Alexandria database"}, "ground_state": {"method": "r²SCAN", "program": "dft", "energy_above_hull_meV_per_atom": 41, "magnetic_order": "none"}, "notes_on_the_results": {"notes": ["By Löwdin's projections, Sn's valence shell holds 1.38 s and 3.01 p electrons, of which the p orbital along the axis of Vzz holds 0.92 electrons, and the two across it 1.04 each on average. These counts move charge from anions to cations, so they compare only between sites with like neighbours, and to about 0.03 electron. In our tests an imbalance of under 0.2 electron followed the gradient poorly. In a few test crystals an s electron was worth about +3.6 mm/s of shift, and a p electron −0.4.", "The remaining notes are on the crystal's structure and ground state.", "The crystal lies 41 meV per atom above another structure of this formula, one built by analogy with a form of EuPd₂Ge, in space group Pna2_1."]}, "run_times": {"this_property": ["r²SCAN single point with electric field gradients, 2 runs (4 atoms): 5 s (5,488 k-points) and 15 s (12,096 k-points) on 16 vCPUs (AMD EPYC).", "r²SCAN single point (4 atoms, 2,700 k-points): 35 s on 4 vCPUs (Intel Xeon).", "Together these used 7.7 vCPU-minutes."]}}